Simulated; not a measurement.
{"formula": "Nb2Ni9Zn", "space_group": "P4/mmm", "property": "plasma frequency and Fermi velocity", "method": {"name": "r²SCAN", "program": "The DFT code and BoltzTraP2 26.3.1", "known_error": "In our tests on 28 metals, its plasma frequencies missed the measured ones by 13% in the median and were mostly too high, most of all in the magnets Fe and FeSn, at 1.7 and 2.6 times the measured."}, "notes": ["BoltzTraP2 interpolated the bands from 945 irreducible k-points. The sums over the Fermi surface are at 300 K, without spin–orbit coupling. The plasma frequency is Drude's, unscreened. All electrons are taken to have one mean free path λ, which isn't calculated. Correlations that make electrons heavier are left out."], "structure": {"cell": {"a": 3.618, "c": 10.71}, "sites": [["Nb", "2g", 0, 0, 0.3245], ["Ni", "1c", 0.5, 0.5, 0], ["Ni", "2e", 0, 0.5, 0.5], ["Ni", "2h", 0.5, 0.5, 0.333], ["Ni", "4i", 0, 0.5, 0.1631], ["Zn", "1a", 0, 0, 0]], "relaxed_in": "r²SCAN", "starting_structure": "a calculated one from the Alexandria database"}, "values": {"plasma_frequency_eV": 2.23, "rms_fermi_velocity_1e5_m_per_s": 3.75, "resistivity_times_mean_free_path_1e-16_ohm_m2": 44.3, "lowest_plasma_frequency_eV": 1.86, "highest_plasma_frequency_eV": 2.4, "resistivity_times_mean_free_path_along_best_axis_1e-16_ohm_m2": 39.0, "resistivity_times_mean_free_path_along_worst_axis_1e-16_ohm_m2": 60.9}, "ground_state": {"method": "r²SCAN", "program": "dft", "energy_above_hull_meV_per_atom": 14, "magnetic_order": "none"}, "notes_on_the_results": {"notes": ["The plasma frequency is 2.40 eV in the ab plane and 1.86 along c, with a root mean square of 2.23. On their own k-mesh, these sums have 0.16 states per eV and atom at the Fermi level.", "The resistivity times λ is 39.0 × 10⁻¹⁶ Ω m² in the ab plane and 60.9 along c, with a harmonic mean of 44.3."]}, "run_times": {"this_property": ["r²SCAN single point with band energies (12 atoms, 324 k-points, bands at 60 k-points): 16 s on 4 vCPUs (AMD EPYC).", "r²SCAN single point with band energies, 7 runs (12 atoms, 324 k-points): from 14 s (bands at 355 k-points) to 21 s (bands at 320 k-points) on 16 vCPUs (AMD EPYC), summing to 2.0 min.", "BoltzTraP2, band interpolation and Boltzmann transport, 4 runs (12 atoms, 8 bands): from 4 s (60 irreducible k-points) to 11 s (945 irreducible k-points) on 4 vCPUs (Intel Xeon), summing to 27 s.", "Together these used 35 vCPU-minutes."]}}